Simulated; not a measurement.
{"property": "capture of carriers at a defect's level", "host": "β-Si₃N₄", "formula": "Si3N4", "space_group": "P6_3/m", "defect": "Al on a site of Si next to B on a site of Si", "symbol": "Al_Si–B_Si", "level": "(0/-1)", "method": "Every value is calculated by DFT, and not measured, in our plane-wave PAW DFT code. Each is under its method's name: the screened hybrid HSE06; DD-r²SCAN, which is r²SCAN with a share of 1/ε∞ = 0.248 of unscreened exact exchange; the middle-range hybrid HISS; or plain r²SCAN, whose gap is too narrow. The cell has 168 sites, on r²SCAN's lattice, with one mean-value k-point and smooth cutoffs centred on 480 eV (HSE06 and HISS) and 510 eV (DD-r²SCAN and r²SCAN). Each charge's start came from a search of many sites, shapes and spins in r²SCAN and HSE06, on an earlier build. HSE06 relaxed those starts. To find two states that a downhill path joins, one charge's structure is then given the other charge and relaxed. Each method relaxed both states at those spins, and followed each along the line through the minima, with closed shells kept unpolarised. Lower electronic states were searched for at both minima's structures, and not at the other points. The points take a looser SCF tolerance than the default, which moved a test's energy by under 0.2 meV. Where the carrier leaves its orbital on the defect, the difference of the two curves is extended as a straight line. Levels have Kumagai and Oba's correction (Phys. Rev. B 89, 195205), and count from that method's own band edges. The ions beyond the cell are added, as a second vibration that a point charge displaces, to the relaxation energies, Huang–Rhys factors, light, barriers and cross-sections. Cross-sections follow Alkauskas, Yan and Van de Walle (Phys. Rev. B 90, 075202), on each method's anharmonic curves. All take HSE06's electron–phonon coupling with the bands within 26 meV of the edge, uncorrected for the cell's charge, and a point charge's Sommerfeld factor at HSE06's harmonic mean mass. That analysis is by our own code. There is no spin–orbit coupling, dispersion term, vibrational entropy or narrowing of the gap by vibrations.", "lab_check": {"result": "This kind missed most of the marks that were set before it was compared with measurements. Only its levels passed. The figures are HSE06's, mostly for Si, Ge and GaN, and no gate oxide or silicon nitride was checked.", "levels": "Passed in HSE06 and DD-r²SCAN, and missed in the other two. 55 of 57 were found, and missed by 0.13 eV on average (10% of the gap), and by up to 0.67. DD-r²SCAN's missed by 0.13, HISS's by 0.18 and r²SCAN's by 0.28. Differences within a host missed by 0.14 eV, which is 90% of their mean size, though those over 0.2 eV had the right sign in 93% of pairs. The only three in oxides (Ga₂O₃ and ZnO) were all about 0.4 eV too shallow (34 to 71% of their depth). HSE06's gaps of GaN and AlN are 8% too narrow, and the other hybrids' 5 to 16% too wide. Oxides' gaps may be further off.", "relaxation_energies": "Missed. 20 were too large by 0.17 eV on average (53% of the measured mean), as an offset and not a factor, and the other hybrids' were larger still. In GaN about 0.07 eV of that comes from how the measured ones are defined. Changes within a host were good to 28%, and those over 0.1 eV had the right sign in 96% of pairs. Ten phonon energies were 37% too low, largely as they leave out the ions beyond the cell.", "light": "Missed. All 16 energies were too low, by 0.45 eV on average (17%; DD-r²SCAN's missed by 12% and HISS's by 11%) and by up to 1.3 in ZnO, though changes over 0.2 eV within a host all had the right sign. Ten widths in GaN were within 11% on average, but their order was unreliable.", "cross_sections": "Missed badly. 30 of 44 got a value. The 16 that release under three times their relaxation energy were off by a median factor of 10, and by up to 10⁵. The other 14 were off by a median factor of about 6,000, and by up to 10¹⁰ or more, nearly all too low, as were all 7 at attractive centres.", "barriers": "Missed. The cross-sections' own had a value for only 11, which missed by 0.02 eV on average, or as much as their size. Of the 16 classical barriers on the curves, 8 were under 0.1 eV, and the rest were 0.12 to 2.3 eV. So a high barrier or a small cross-section here doesn't show that the real capture is slow."}, "known_error": "A random sample, of 69 levels of 25 defects, was repeated in HSE06 in a cell about twice as large, at one k-point. In gaps over 2 eV the levels moved by 0.3% of the gap on average, the relaxation energies by 1.5% of their mean and the barriers by 5% of theirs. In narrower gaps those were 1.3%, 7% and 27%, the last mostly in a few cases. Cross-sections typically moved under twofold, but at worst by over 10⁵ (in Ge). By the later, fuller set of those repeats, about one in nine distances between the minima, and one in seven Huang–Rhys factors, moved by 10% or more. Searching 26 crossings in all coordinates changed their barriers by about 20% of their mean, and lowered 5 by over 0.1 eV. In a small cell, VASP's HSE06 repeated 172 sums of the two relaxation energies to 0.3% of their mean in the wider gaps, and to 0.5% in the narrower. In one more it ended in another electronic state, and was 55% higher. A barrier that rests on an extended curve is rough. Searching 61 defects again, with three times the random moves, found a lower state at 7 of their 183 stable charges (4%).", "definitions": "Q is the mass-weighted distance along the straight line from the higher charge's minimum (x = 0) to the lower's (x = 1). A charge's relaxation energy is its energy at the other's structure above its own minimum. Its phonon energy is from the cell's curvature along Q about that minimum, and its Huang–Rhys factor counts the phonons in its relaxation. A barrier on the curves is the least classical energy at which the two states meet, with the carrier at its band's edge. Tunnelling or a crossing off the line can make a real activation energy far lower, and a repulsive centre's field adds to it. Marcus's is (released − λ)²/4λ, for the mean relaxation energy λ, where the two are within twofold. A capture is inverted if it releases more than the final charge's relaxation energy. Light's energies are vertical ones, between the level and that band's edge. They're given where they lie in the gap and both charges keep the carrier on the defect, and don't show that it glows. A width is at half height, for a Gaussian. It takes one vibration along the line for all those in the cell, and so is narrower than they would give wherever soft and stiff ones both take part. A cross-section is for direct capture by many phonons alone, into one final structure, and is the coefficient over √(3kT/m), with the density-of-states mass. It leaves out capture through excited or hydrogen-like states, other vibrations, Auger capture and light, so a real one can be far larger. The carrier is taken to be in its band, though many oxides trap holes by themselves. A host's atom between the sites, with an empty site beside it, has sometimes just swung aside by about 1 Å, with its bonds whole. A small v is a vacancy.", "notes_with_values_in_HSE06_unless_they_name_another_method": ["Some of these results are doubtful; see the notes after them."], "band_gap_eV": {"HSE06": 5.77, "DD-r²SCAN": 6.95, "HISS": 6.62, "r²SCAN": 4.99}, "level_above_valence_band_eV": {"HSE06": 1.43, "DD-r²SCAN": 1.67, "HISS": 1.79, "r²SCAN": 0.54}, "distance_between_the_minima_u½Å": {"HSE06": 3.76, "DD-r²SCAN": 3.78, "HISS": 3.87, "r²SCAN": 3.67}, "longest_move_of_an_atom_Å": {"HSE06": 0.71, "DD-r²SCAN": 0.72, "HISS": 0.74, "r²SCAN": 0.69}, "part_of_each_relaxation_energy_from_ions_beyond_the_cell_eV": 0.21, "states": [{"charge": 0, "net_spin_μB": 0, "structure_in_HSE06": "One Al lies on a 4-fold site of Si, with 4 N at 1.81 to 2.00 Å. One B lies 0.68 Å from a 4-fold site of Si, with 3 N at 1.45 to 1.50 Å. Those two atoms are 2.83 Å apart. Of the host's other atoms, these have drawn together: N–N from 2.91 to 1.55 Å.", "relaxation_energy_eV": {"HSE06": 1.85, "DD-r²SCAN": 1.98, "HISS": 2.41, "r²SCAN": 0.9}, "phonon_energy_meV": {"HSE06": 89, "DD-r²SCAN": 88, "HISS": 96, "r²SCAN": 78}, "Huang_Rhys_factor": {"HSE06": 20.0, "DD-r²SCAN": 22.0, "HISS": 24.0, "r²SCAN": 10.0}}, {"charge": -1, "net_spin_μB": 1, "structure_in_HSE06": "One Al lies on a 4-fold site of Si, with 4 N at 1.82 to 1.86 Å. One B lies 0.56 Å from a 4-fold site of Si, with 3 N at 1.46 to 1.52 Å. Those two atoms are 2.86 Å apart.", "relaxation_energy_eV": {"HSE06": 3.65, "DD-r²SCAN": 3.96, "HISS": 4.13, "r²SCAN": 3.59}, "phonon_energy_meV": {"HSE06": 36, "DD-r²SCAN": 39, "HISS": 40, "r²SCAN": 36}, "Huang_Rhys_factor": {"HSE06": 97.0, "DD-r²SCAN": 98.0, "HISS": 100.0, "r²SCAN": 95.0}}], "electron_capture": {"reaction": "Al_Si–B_Si(0) + e⁻ → Al_Si–B_Si(-1)", "centre": "neutral", "energy_released_eV": {"HSE06": 4.34, "DD-r²SCAN": 5.28, "HISS": 4.83, "r²SCAN": 4.45}, "barrier_rests_on_an_extended_curve_in": "HSE06, HISS and r²SCAN", "barrier_on_the_curves_eV": {"HSE06": "0.0 to 0.2, by where the extension begins", "HISS": "0.0 to 0.2, by where the extension begins"}, "Marcus's_barrier_eV": {"HSE06": 0.23, "HISS": 0.19}, "emitted_light_eV": {"HSE06": 0.69, "DD-r²SCAN": 1.31, "HISS": 0.7, "r²SCAN": 0.86}, "its_width_at_0_K_eV": {"DD-r²SCAN": 0.87}, "doubts_on_the_cross_section": "In DD-r²SCAN and r²SCAN the curves cross close to the minimum at which the coupling was taken, where a coupling that is linear in the move vanishes, so the cross-section may be off tenfold or more, mostly by being too small. The coupling was taken at a minimum beyond the stretch over which the curves follow one orbital, so it may be another orbital's.", "direct_multiphonon_cross_section_at_300_K_cm²": {"DD-r²SCAN": 1.4e-18, "r²SCAN": 4.2e-17}, "in_HSE06": {"coupling_eV_per_u½Å": 0.058, "coupling_taken_at": "Al_Si–B_Si(0)", "Sommerfeld_factor_at_300_K": 1.0}}, "hole_capture": {"reaction": "Al_Si–B_Si(-1) + h⁺ → Al_Si–B_Si(0)", "centre": "attractive", "energy_released_eV": {"HSE06": 1.43, "DD-r²SCAN": 1.67, "HISS": 1.79, "r²SCAN": 0.54}, "barrier_rests_on_an_extended_curve_in": "r²SCAN", "barrier_on_the_curves_eV": {"DD-r²SCAN": 0.07, "r²SCAN": "0.2 to 0.4, by where the extension begins"}, "Marcus's_barrier_eV": {"HSE06": 0.16, "HISS": 0.17}, "absorbed_light_that_frees_the_carrier_eV": {"HSE06": 5.08, "DD-r²SCAN": 5.64, "HISS": 5.93, "r²SCAN": 4.13}, "doubts_on_the_cross_section": "The coupling was taken at a minimum beyond the stretch over which the curves follow one orbital, so it may be another orbital's. A value over 4.2e-14 cm² passes what s-wave scattering allows at 300 K, so it only shows that the capture is very fast.", "direct_multiphonon_cross_section_at_300_K_cm²": {"HSE06": 1.5e-14, "DD-r²SCAN": 1.7e-13, "HISS": 1.7e-15}, "its_range_among_the_hybrids_in_decades": 2.0, "in_HSE06": {"coupling_eV_per_u½Å": 0.024, "coupling_taken_at": "Al_Si–B_Si(0)", "Sommerfeld_factor_at_300_K": 21.0, "coefficient_at_300_K_cm³_per_s": 1.7e-07, "cross_section_cm²": {"150 K": 7.5e-15, "450 K": 2.1e-14}, "its_activation_energy_near_300_K_eV": 0.03}}, "agreement_between_methods": {"the_level_lies": {"in the gap's lower half": "HSE06, DD-r²SCAN, HISS and r²SCAN"}, "the_electron's_capture_is": {"inverted": "HSE06, DD-r²SCAN, HISS and r²SCAN"}, "the_hole's_capture_is": {"not inverted": "HSE06, DD-r²SCAN, HISS and r²SCAN"}, "range_of_λ_among_the_hybrids_as_percent_of_its_mean": 17}, "atoms_in_HSE06": {"orbital_that_takes_the_carrier": "By Löwdin's projections at x = 0.5 and one k-point, which can make like atoms differ, it has 47% on N7 (mostly p) and 33% on N6 (mostly p), and 2% on the half of the atoms that is furthest from the defect.", "bonds_and_near_distances_that_change_most_Å_from_0_to_-1": ["N6–N7 1.554 → 2.742", "Si1–N6 1.865 → 1.699", "Si2–N6 1.863 → 1.702", "N6–Al1 2.003 → 1.852", "Si4–N7 1.791 → 1.731", "Si3–N7 1.783 → 1.730"], "columns": "atom | place at x = 0, in Å from the defect's middle | move to x = 1, in Å | moments at x = 0 and 1, in μB | Bader charges likewise", "nearest_atoms": ["Al1 | 0.27 -0.14 -1.38 | 0.04 -0.03 -0.06 | 0.00 0.01 | 2.50 2.51", "B1 | -0.27 0.14 1.38 | 0.11 -0.06 -0.01 | 0.00 0.00 | 2.29 2.29", "N1 | 0.07 0.82 0.15 | 0.06 -0.04 -0.03 | 0.00 0.00 | -2.36 -2.37", "N2 | -1.09 -1.10 1.36 | 0.00 0.00 0.00 | 0.00 0.00 | -2.35 -2.35", "N3 | 0.10 0.75 2.71 | 0.03 -0.01 0.00 | 0.00 0.00 | -2.35 -2.35", "N4 | -1.12 -1.29 -1.55 | -0.02 0.02 -0.01 | 0.00 0.00 | -2.40 -2.40", "N5 | 0.34 0.77 -3.00 | -0.02 0.02 -0.04 | 0.00 0.00 | -2.40 -2.40", "N6 | 1.83 -1.31 -0.92 | -0.04 0.02 -0.50 | 0.00 0.11 | -1.66 -2.32", "N7 | 1.91 -1.39 0.63 | -0.14 0.10 0.69 | 0.00 0.65 | -1.54 -1.71", "Si1 | 3.42 -0.53 -1.50 | -0.09 -0.04 -0.04 | 0.00 0.01 | 3.16 3.19", "Si2 | 1.53 -3.05 -1.50 | 0.00 0.09 -0.04 | 0.00 0.01 | 3.16 3.19", "N8 | 1.69 -1.21 4.11 | 0.01 -0.01 0.04 | 0.00 0.05 | -2.39 -2.36", "Si3 | 1.54 -3.02 1.24 | -0.01 0.02 0.08 | 0.00 0.04 | 3.18 3.19", "Si4 | 3.37 -0.55 1.24 | -0.03 0.00 0.09 | 0.00 0.04 | 3.17 3.18", "N9 | 4.35 -0.88 -0.13 | -0.14 -0.09 0.03 | 0.00 0.01 | -2.40 -2.40"]}, "curves_in_HSE06": {"columns": "x | Q in u½Å | the cell's energy in eV above its own minimum, of Al_Si–B_Si(0) | of Al_Si–B_Si(-1). Brackets mark a point that the curve leaves out, as one charge's electrons are changing their state there or before it, and a dash one that wasn't obtained.", "points": ["-0.33 | -1.23 | 2.676 | (7.001)", "-0.26 | -0.99 | 1.456 | (5.767)", "-0.19 | -0.71 | 0.622 | (4.843)", "-0.15 | -0.55 | 0.336 | (4.462)", "0.00 | 0.00 | 0.000 | (3.440)", "0.17 | 0.63 | 0.220 | 2.252", "0.33 | 1.25 | 0.634 | 1.265", "0.50 | 1.88 | 1.043 | 0.625", "0.67 | 2.51 | 1.350 | 0.251", "0.83 | 3.13 | 1.529 | 0.059", "1.00 | 3.76 | 1.641 | 0.000", "1.25 | 4.71 | (1.854) | 0.141", "1.52 | 5.71 | (2.292) | 0.628", "1.76 | 6.60 | (2.958) | 1.422", "2.00 | 7.51 | (3.899) | 2.619"]}, "host_crystal": {"primitive_cell_Å": ["0.0000 0.0000 -2.9061", "3.8027 -6.5865 0.0000", "-7.6055 0.0000 0.0000"], "supercell_matrix": [[0, 2, 1], [0, 1, -1], [-4, -1, 0]], "nearest_image_Å": 13.2, "means_over_directions_in_r²SCAN": {"optical_permittivity": 4.02, "static_permittivity": 7.75, "mean_longitudinal_optical_phonon_meV": 130}, "masses_of_one_band_and_valley_in_HSE06": {"electron": {"density_of_states": 0.71, "harmonic_mean": 0.47}, "hole": {"density_of_states": 1.0, "harmonic_mean": 0.96}}}, "notes_on_the_results": {"notes_with_values_in_HSE06_unless_they_name_another_method": ["At the other charge's structure Al_Si–B_Si(0) has a lower electronic state than the one whose values are given: by 0.45 eV in HSE06 (net spin 0 μB), 0.65 eV in DD-r²SCAN (net spin 2 μB), 0.67 eV in HISS (net spin 2 μB) and 0.32 eV in r²SCAN (net spin 2 μB).", "This Al_Si–B_Si(-1) lies 0.39 eV above the lowest that was found at that charge, and so is metastable. The level between the two charges' lowest states is at 1.04 eV from the valence band's edge.", "In HSE06 and HISS the carrier changes its orbital on the defect between the minima. The curves keep to one orbital, so barriers beyond that change are less sure.", "In HSE06, DD-r²SCAN, HISS and r²SCAN an atom moves by over 0.6 Å, so one straight vibration describes the change only roughly.", "In HISS the range of the electron's barrier includes an extension from a point at which two orbitals seem to mix, which tends to be too high.", "In r²SCAN the relaxation energy of Al_Si–B_Si(0) is from a calculated point that the curves leave out, where the carrier has partly spread. The extended curve passes above it, at 1.22 eV, since the spreading lowers that point and the extension can overshoot."]}, "run_times": ["HSE06 relaxation and search for lower electronic states in our DFT code, 4 runs (168 atoms): 19 to 30 s each on one H100.", "HSE06 in our DFT code: both charges' relaxations, the points of both curves, and the searches for lower electronic states (168 atoms): 236 s on one H100.", "HSE06 relaxation of the perfect supercell, and band edges in the primitive cell, in our DFT code (168 atoms): 27 s on one H200.", "HSE06 electron–phonon couplings with the band edges in our DFT code (168 atoms): 65 s on one H100.", "DD-r²SCAN in our DFT code: both charges' relaxations, the points of both curves, and the searches for lower electronic states (168 atoms): 207 s on one H100.", "DD-r²SCAN relaxation of the perfect supercell, and band edges in the primitive cell, in our DFT code (168 atoms): 17 s on one H200.", "HISS in our DFT code: both charges' relaxations, the points of both curves, and the searches for lower electronic states (168 atoms): 264 s on one H100.", "HISS relaxation of the perfect supercell, and band edges in the primitive cell, in our DFT code (168 atoms): 37 s on one H200.", "r²SCAN in our DFT code: both charges' relaxations, the points of both curves, and the searches for lower electronic states (168 atoms): 547 s on 32 vCPUs (Intel Xeon 6975P-C).", "r²SCAN relaxation of the perfect supercell, and band edges in the primitive cell, in our DFT code (168 atoms): 12 s on 32 vCPUs (AMD EPYC)."]}